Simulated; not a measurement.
{"formula": "PbZnSiO4", "space_group": "Pna2_1", "property": "electric field gradients and quadrupole couplings", "method": {"name": "r²SCAN", "program": "dft", "known_error": "In our tests on 74 crystals, 83 quadrupole couplings of various elements lay typically 10% from the measured ones, and within 25% four times in five, though small ones can be far off."}, "notes": ["The gradients are for atoms at rest. Vzz is the tensor's principal value of largest size. A coupling is the size of eQVzz/h, for the isotope's tabulated quadrupole moment Q (Stone, IAEA, INDC(NDS)-0833, 2021). A site's number counts its element's sites in the structure's order.", "Spin–orbit coupling is left out, which can move the gradients at and beside Pb. In our tests it moved some heavy elements' by next to nothing, and Bi's in Bi₂Se₃ by over half.", "We haven't compared a gradient at Pb1 and Pb2 with measurement, so the known error doesn't cover it.", "The remaining notes are on the crystal's structure and ground state.", "The gap in r²SCAN is typically 20 to 30% too narrow, by our tests.", "With spin–orbit coupling a gap in r²SCAN is usually too narrow, so it needn't be nearer the real one than the gap without."], "caution": "Some of these results are doubtful; see the notes after them.", "values": {"sites": {"Pb1": {"Vzz_1e21_V_per_m2": -27.9, "asymmetry": 0.71}, "Pb2": {"Vzz_1e21_V_per_m2": -16.5, "asymmetry": 0.18}, "Zn1": {"Vzz_1e21_V_per_m2": -4.64, "asymmetry": 0.09, "Vzz_axis": "towards a neighbouring O", "isotope": "67Zn", "quadrupole_coupling_size_MHz": 13.7, "highest_NQR_line_MHz": 4.1}, "Zn2": {"Vzz_1e21_V_per_m2": -4.27, "asymmetry": 0.55, "Vzz_axis": "at 20° to its shortest bond (to O)", "isotope": "67Zn", "quadrupole_coupling_size_MHz": 12.6, "highest_NQR_line_MHz": 3.59}, "Si1": {"Vzz_1e21_V_per_m2": 1.64, "asymmetry": 0.83}, "Si2": {"Vzz_1e21_V_per_m2": -1.11, "asymmetry": 0.6}, "O1": {"Vzz_1e21_V_per_m2": -5.4, "asymmetry": 0.45, "isotope": "17O", "quadrupole_coupling_size_MHz": 3.34, "highest_NQR_line_MHz": 0.966}, "O2": {"Vzz_1e21_V_per_m2": -6.23, "asymmetry": 0.37, "isotope": "17O", "quadrupole_coupling_size_MHz": 3.86, "highest_NQR_line_MHz": 1.13}, "O3": {"Vzz_1e21_V_per_m2": -4.68, "asymmetry": 0.54, "isotope": "17O", "quadrupole_coupling_size_MHz": 2.9, "highest_NQR_line_MHz": 0.827}, "O4": {"Vzz_1e21_V_per_m2": 6.49, "asymmetry": 0.17, "isotope": "17O", "quadrupole_coupling_size_MHz": 4.02, "highest_NQR_line_MHz": 1.2}, "O5": {"Vzz_1e21_V_per_m2": 4.25, "asymmetry": 0.86, "isotope": "17O", "quadrupole_coupling_size_MHz": 2.63, "highest_NQR_line_MHz": 0.711}, "O6": {"Vzz_1e21_V_per_m2": -5.58, "asymmetry": 0.69, "isotope": "17O", "quadrupole_coupling_size_MHz": 3.45, "highest_NQR_line_MHz": 0.961}, "O7": {"Vzz_1e21_V_per_m2": -5.87, "asymmetry": 0.44, "isotope": "17O", "quadrupole_coupling_size_MHz": 3.63, "highest_NQR_line_MHz": 1.05}, "O8": {"Vzz_1e21_V_per_m2": -5.21, "asymmetry": 0.56, "isotope": "17O", "quadrupole_coupling_size_MHz": 3.22, "highest_NQR_line_MHz": 0.917}}}, "structure": {"cell": {"a": 8.253, "b": 18.969, "c": 5.058}, "sites": [["Pb", "4a", 0.0361, 0.2307, 0], ["Pb", "4a", 0.1492, 0.4415, 0.0267], ["Zn", "4a", 0.0003, 0.0574, 0.4716], ["Zn", "4a", 0.1796, 0.6561, 0.9696], ["Si", "4a", 0.1986, 0.3226, 0.4735], ["Si", "4a", 0.2306, 0.0729, 0.9623], ["O", "4a", 0.036, 0.3544, 0.3223], ["O", "4a", 0.0698, 0.0351, 0.8331], ["O", "4a", 0.1107, 0.5254, 0.3993], ["O", "4a", 0.1507, 0.8714, 0.8886], ["O", "4a", 0.1696, 0.3191, 0.7894], ["O", "4a", 0.2016, 0.0804, 0.2812], ["O", "4a", 0.2196, 0.2433, 0.3455], ["O", "4a", 0.2486, 0.1519, 0.8353]], "relaxed_in": "r²SCAN", "starting_structure": "a measured one from the Crystallography Open Database"}, "ground_state": {"method": "r²SCAN", "program": "dft", "energy_above_hull_meV_per_atom": 0, "magnetic_order": "none"}, "notes_on_the_results": {"notes": ["Where the asymmetry is near 1, Vzz's sign and axis say little.", "The remaining notes are on the crystal's structure and ground state.", "The ground state's band edges weren't searched for again with spin–orbit coupling, so its gap with that may be too wide."]}, "run_times": {"this_property": ["r²SCAN single point with electric field gradients (56 atoms, 48 k-points): 40 s on 16 vCPUs (AMD EPYC)."]}}